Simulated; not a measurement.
{"formula": "Bi3O5", "space_group": "C2/m", "property": "surface energy and work function", "of": {"face": "(1 1 0)", "termination": "O, with Bi at 0.47 Å beneath it as cut"}, "method": {"name": "r²SCAN on a slab", "program": "dft", "known_error": "In our r²SCAN tests, work functions were 0.2 eV too low on average and up to 0.7 (37 faces of 16 crystals), and five elements' mean surface energies within 21% of measurement; compounds' are untested."}, "notes": ["The surface stress is rough: in our test on one face of a metal, it went from 0.8 to 1.9 N/m with the mesh and the thickness.", "The cut breaks 7.7 Bi–O (2.34 Å) bonds per nm², besides 7.7 Bi–O (2.75 Å) contacts, for the two new faces together.", "The slab is bare and stoichiometric. A learned potential (PET-OMat) chose its cut and starting positions, from which r²SCAN relaxed it, with its middle held. A reconstruction may have been missed, and no other thickness was tried.", "The values leave out spin–orbit coupling."], "caution": "Some of these results are doubtful; see the notes after them.", "structure": {"cell": {"a": 11.668, "b": 5.617, "c": 4.215, "beta": 110.04}, "sites": [["Bi", "2a", 0, 0, 0], ["Bi", "4i", 0.3188, 0, 0.2758], ["O", "2c", 0, 0, 0.5], ["O", "8j", 0.1646, 0.2492, 0.1489]], "relaxed_in": "r²SCAN", "starting_structure": "a calculated one from the Materials Project", "slab": {"atoms": 24, "thickness_A": 15.0, "surface_cell": {"a": 4.21, "b": 6.47, "gamma": 72.0}}}, "values": {"surface_energy_J_per_m2": 0.52, "work_function_eV": 5.3, "tensile_surface_stress_averaged_over_directions_N_per_m": 0.8, "outer_atoms_move_out_from_slab_middle_A": {"O": -0.14}}, "ground_state": {"method": "r²SCAN", "program": "dft", "energy_above_hull_meV_per_atom": 70, "magnetic_order": "none"}, "notes_on_the_results": {"notes": ["Relaxed in a learned potential, the crystal itself gains a little by distorting, which may have lowered this surface energy by up to 0.03 J/m².", "The remaining notes are on the crystal's structure and ground state.", "The crystal's relaxation began in space group C2/c with 16 atoms in the primitive cell, and ended within 0.03 Å of the higher symmetry of space group C2/m.", "By the formula's charges, its Bi has a partly filled s shell, so in the real crystal those ions may split into two valences and open a gap. In our tests BaBiO₃, SrBiO₃ and BiO₂ were metals with one Bi site, but had gaps in lower forms with two."]}, "run_times": {"this_property": ["The learned potential PET-OMat, first guess at the structure, which DFT may not use (8 atoms): 9 s on 4 vCPUs (AMD EPYC).", "The learned potential PET-OMat, screening and relaxations of candidate slabs, 3 runs (at most 112 atoms): from 67 s (1 face) to 5.7 min (13 faces) on 16 vCPUs, summing to 9.3 min.", "r²SCAN relaxation in a fixed cell, 2 runs (cell with vacuum): 53 s (24 atoms, 54 k-points, 9 steps) and 85 s (32 atoms, 36 k-points, 8 steps) on 16 vCPUs (AMD EPYC).", "r²SCAN single point, 4 runs: from 27 s (8 atoms, 1,521 k-points) to 76 s (32 atoms, 78 k-points, cell with vacuum) on 16 vCPUs (AMD EPYC), summing to 2.8 min.", "Together these used 3.8 vCPU-hours.", "These runs were for 2 cuts of its faces together."]}}